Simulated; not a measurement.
{"material": "amorphous Hf₉₂Si₈ oxynitride with 16% N", "nominal_atomic_percent": {"Hf": 32.26, "N": 10.39, "O": 54.55, "Si": 2.81}, "how_its_cells_were_made": "The learned potential PET-MAD-S 1.6 cooled 6 melts of about 97 atoms (starting temperature 4300 to 4500 K) at 94 to 98 K/ps, with its pressure corrected to DFT's, to 45% of their starting temperature, and then to 300 K in a few ps. VASP, in r²SCAN+rVV10 without spin, then relaxed each glass's atoms and volume at 0 K. Springs kept the hot anions from pairing. So fast a quench leaves more disorder than a real glass has, and the composition may really crystallise or unmix.", "cell": "Number 3 of 6. One cell's values scatter about the glass's.", "atoms_in_the_cell": {"Hf": 32, "N": 10, "O": 53, "Si": 2}, "structure": {"method": "A learned potential's quench, last relaxed in r²SCAN+rVV10 by our DFT code.", "cubic_cell_side_angstrom": 10.601, "positions_angstrom": {"Hf": [[5.9, 7.44, 1.84], [7.72, 9.55, 5.69], [0.18, 8.0, 5.16], [5.19, 6.37, 4.89], [8.61, 2.82, 2.63], [8.52, 6.09, 3.13], [1.79, 3.16, 6.11], [2.15, 5.26, 3.94], [1.6, 2.15, 9.13], [4.82, 9.3, 5.4], [6.55, 3.18, 5.66], [9.08, 1.67, 7.99], [0.43, 4.29, 0.89], [9.05, 0.8, 0.19], [9.49, 4.59, 5.9], [2.78, 8.68, 2.7], [4.45, 1.13, 7.79], [2.59, 8.52, 7.48], [4.29, 4.51, 7.57], [4.13, 1.14, 0.52], [1.57, 2.03, 2.6], [1.39, 10.07, 0.11], [0.11, 0.46, 5.27], [4.6, 1.32, 3.93], [6.48, 3.74, 9.89], [5.19, 4.01, 2.13], [4.38, 6.88, 9.97], [0.84, 5.91, 8.61], [9.97, 9.33, 8.43], [6.37, 9.42, 8.99], [9.71, 7.41, 0.51], [9.97, 9.66, 2.54]], "N": [[6.4, 0.03, 4.39], [1.71, 4.04, 2.35], [9.71, 9.41, 0.24], [9.35, 9.56, 4.51], [8.25, 0.72, 2.15], [9.62, 7.18, 8.99], [8.18, 10.47, 8.98], [0.06, 0.79, 9.26], [3.05, 2.78, 7.75], [5.69, 4.86, 6.11]], "O": [[10.3, 1.83, 3.77], [5.98, 10.16, 7.05], [2.99, 4.8, 5.84], [9.07, 8.21, 6.77], [4.11, 5.16, 3.48], [1.16, 8.55, 1.45], [3.73, 7.59, 1.16], [7.16, 8.93, 2.4], [2.28, 1.87, 4.58], [5.71, 2.92, 8.09], [5.49, 5.34, 9.02], [5.52, 0.52, 1.98], [0.66, 6.15, 0.15], [6.48, 7.95, 5.39], [8.22, 4.08, 4.3], [4.94, 1.89, 5.85], [2.11, 2.07, 0.48], [0.39, 1.9, 6.86], [7.0, 7.71, 8.15], [7.94, 6.68, 1.19], [1.07, 9.71, 3.87], [0.4, 4.51, 7.24], [7.12, 3.6, 1.37], [8.12, 2.53, 9.57], [9.06, 0.25, 6.6], [0.42, 0.54, 1.58], [4.65, 7.98, 3.49], [5.4, 0.57, 9.59], [9.56, 4.74, 2.21], [9.78, 7.63, 2.67], [4.19, 8.46, 8.74], [3.87, 7.6, 6.03], [1.32, 8.75, 9.11], [2.93, 5.99, 8.68], [9.54, 6.39, 4.91], [0.79, 9.56, 6.59], [3.64, 10.17, 4.01], [3.77, 2.33, 2.4], [0.61, 4.24, 4.79], [6.05, 2.87, 3.68], [4.88, 3.05, 0.22], [1.14, 7.1, 6.85], [9.86, 2.62, 1.02], [0.84, 3.96, 9.54], [2.99, 10.32, 1.41], [8.36, 5.56, 7.23], [2.95, 0.56, 9.34], [5.32, 5.6, 0.9], [5.96, 8.18, 10.56], [6.51, 6.02, 3.33], [3.45, 10.21, 6.73], [8.35, 2.95, 6.6], [1.75, 7.2, 3.93]], "Si": [[8.4, 7.04, 7.81], [6.86, 10.49, 2.72]]}}, "density": {"method": "The volume that VASP's r²SCAN+rVV10 gave after the learned potential's quench.", "known_error": "It was 4% from the measured density (root mean square) in 45 oxide glasses and dense films.", "g_per_cm3": 9.42}, "thermal_conductivity": {"method": "Calculated by the harmonic theory of Allen and Feldman, in r²SCAN+rVV10 without spin, by our plane-wave PAW DFT code. That relaxed the cell's atoms again at its volume, to 0.003 eV/Å, and found its force constants by perturbation theory, at 500 eV and Γ. They were interpolated to 4×4×4 wavevectors, with the long-ranged forces of the Born charges. A mode's diffusivity sums its couplings to the others by the heat flux, and we gave that sum's delta function a Gaussian's standard deviation of 1.2 meV, which is four spacings of the lower half of the modes. The modes have Bose–Einstein statistics, and the structure is frozen at every temperature. Anharmonicity, the long free paths of sound waves, any electrons' heat and a film's interfaces are left out.", "known_error": "It usually reads low, and it failed its check on films. For about 55 bulk oxide glasses at room temperature, it gave a median 0.8 of the measured value, and 0.65 to 1.1 for eight in ten. About a quarter of those were measured as diffusivities, which we multiplied by our own heat capacities. For 19 oxide and nitride films the median was 0.8 too, but that range was 0.5 to 1.6, and it predicted the changes between one laboratory's films no better than assuming none. In–Zn and In–Ga–Zn oxides read 0.45 to 0.75, and no oxide of Hf or Zr could be checked. Other temperatures are nearly unchecked, and the cold values can be much lower still, as Si₃N₄'s was at 100 K.", "cautions": ["Some of these results are doubtful; see the notes after them."], "at_300_k_w_per_m_k": 0.873, "along_x_y_and_z_at_300_k_w_per_m_k": [0.779, 0.861, 0.978], "by_temperature_w_per_m_k": {"100 K": 0.438, "150 K": 0.599, "200 K": 0.721, "250 K": 0.81, "300 K": 0.873, "400 K": 0.952, "500 K": 0.995, "600 K": 1.02}, "notes_on_the_results": {"cautions": ["In this cell, some interpolated modes away from Γ are imaginary, and are left out."]}}, "dielectric_response": {"method": "Perturbation theory in r²SCAN+rVV10 by our DFT code, on a shifted 2×2×2 mesh, with the ions' part from the harmonic modes at Γ. One soft mode can dominate that part in a cell.", "known_error": "These weren't themselves checked against measurements. In 356 oxide cells both constants were a median 2% above those of a method in VASP, whose static constant erred by about 25% against measured oxides. That one was 1.6 to 1.8 times too high for five of nine films with much La or Zr, and only 0.4 to 0.6 of the four highest measured constants, those of Nb₂O₅, SrTa₂O₆, LaLuO₃ and a bismuth borate.", "electronic_dielectric_constant": 4.82, "static_dielectric_constant": 23.4, "mean_born_charges_e": {"Hf": 4.97, "N": -3.08, "O": -2.55, "Si": 3.43}}, "run_times": ["r²SCAN+rVV10 relaxation, perturbation theory with a field and Allen–Feldman sums in our DFT code (97 atoms): 770 s on 16 vCPUs (AMD EPYC)."]}